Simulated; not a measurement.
{"formula": "Cs2Cd(SeO3)2", "space_group": "R-3m", "property": "Seebeck coefficient against doping and temperature", "of": {"carriers": "electrons"}, "method": {"name": "Boltzmann equation at a constant relaxation time, on r²SCAN's bands with spin–orbit coupling", "program": "The DFT code and BoltzTraP2 26.3.1", "known_error": "In our only tests with gaps over 1 eV in r²SCAN, on three oxides and TiCoSb, whose gaps reach 2.2 eV, it fell short of all 14 measured coefficients, typically by a third."}, "notes": ["BoltzTraP2 interpolated the bands from 104 k-points that symmetry leaves distinct, and misses further points near the edges by about 2 meV.", "Each mass is that of one parabolic band with as many electrons and the same conductivity or Seebeck coefficient.", "The values without an axis are for grains of all orientations side by side.", "While one sign of carrier conducts, the coefficient depends on how the relaxation time changes with energy, and not on its length. The second set of values has scattering in proportion to the density of states, which in doped crystals missed measurements by more, nearly always falling short, and sometimes had the wrong sign.", "The highest power factor is sought among the dopings of 10¹⁷ to 10²¹ per cm³ that give the coefficient the carriers' own sign, and leave the Fermi level within 0.5 eV of the gap.", "Doping only moves the Fermi level in the static crystal's bands, which is crude at 10²¹ per cm³. Phonon drag and polarons are left out, and whether the crystal can be so doped or so heated isn't calculated.", "The remaining notes are on the crystal's structure and ground state.", "The gap in r²SCAN is typically 20 to 30% too narrow, by our tests."], "values": {"net_doping_per_cm3": [1e+18, 1e+19, 1e+20, 1e+21], "seebeck_coefficient_microvolt_per_K": {"300 K": [-470, -276, -110, -14], "600 K": [-562, -365, -179, -39], "900 K": [-615, -418, -225, -66]}, "seebeck_coefficient_with_scattering_by_density_of_states_microvolt_per_K": {"300 K": [-414, -222, -66, 15], "600 K": [-503, -307, -125, 12], "900 K": [-557, -359, -169, -6]}, "seebeck_coefficient_by_axis_microvolt_per_K": {"a": {"300 K": [-471, -277, -111, -13], "600 K": [-564, -367, -181, -36], "900 K": [-616, -418, -226, -62]}, "c": {"300 K": [-459, -264, -91, -42], "600 K": [-538, -341, -153, -90], "900 K": [-601, -404, -216, -114]}}, "conductivity_over_relaxation_time_1e18_per_ohm_m_s": {"300 K": [0.04, 0.4, 3.8, 21], "600 K": [0.036, 0.36, 3.4, 19], "900 K": [0.03, 0.3, 2.8, 16]}, "conductivity_over_relaxation_time_by_axis_1e18_per_ohm_m_s": {"a": {"300 K": [0.055, 0.55, 5.2, 31], "600 K": [0.05, 0.5, 4.7, 27], "900 K": [0.041, 0.41, 3.9, 23]}, "c": {"300 K": [0.011, 0.11, 0.91, 3.0], "600 K": [0.0084, 0.083, 0.71, 3.3], "900 K": [0.0063, 0.062, 0.56, 3.2]}}, "fermi_level_above_the_conduction_band_bottom_eV": {"300 K": [-0.08, -0.01, 0.08, 0.34], "600 K": [-0.21, -0.09, 0.05, 0.31], "900 K": [-0.38, -0.19, 0.0, 0.27]}, "conductivity_mass_in_electron_masses": {"300 K": [0.7, 0.7, 0.75, 1.3], "600 K": [0.78, 0.79, 0.83, 1.5], "900 K": [0.95, 0.95, 1.0, 1.7]}, "seebeck_mass_in_electron_masses": {"300 K": [0.84, 0.84, 0.87, 0.48], "600 K": [0.85, 0.85, 0.86, 0.66], "900 K": [0.86, 0.86, 0.85, 0.75]}, "highest_power_factor_over_relaxation_time_1e10_W_per_m_K2_s": {"300 K": 4.6, "600 K": 11, "900 K": 15}, "doping_at_that_power_factor_per_cm3": {"300 K": 7e+19, "600 K": 1e+20, "900 K": 2e+20}, "seebeck_coefficient_at_that_power_factor_microvolt_per_K": {"300 K": -130, "600 K": -156, "900 K": -171}, "gap_of_these_bands_eV": 4.36}, "structure": {"cell": {"a": 5.837, "c": 20.978}, "sites": [["Cs", "6c", 0, 0, 0.1993], ["Cd", "3a", 0, 0, 0], ["Se", "6c", 0, 0, 0.3694], ["O", "18h", 0.1527, 0.8473, 0.5962]], "relaxed_in": "r²SCAN", "starting_structure": "a measured one from the Crystallography Open Database"}, "ground_state": {"method": "r²SCAN", "program": "dft", "energy_above_hull_meV_per_atom": 0, "magnetic_order": "none"}, "notes_on_the_results": {"notes": ["The bands have a gap of 4.36 eV, against a gap of 4.36 eV without spin–orbit coupling.", "Within 0.3 eV of their bottom, the conduction bands have minima at Γ (one valley)."]}, "run_times": {"this_property": ["r²SCAN+SOC single point with band energies, 3 runs (11 atoms, 4×4×4 k-mesh): from 7 s (bands at 8 k-points) to 23 s (bands at 104 k-points) on 16 vCPUs (AMD EPYC), summing to 41 s.", "BoltzTraP2, band interpolation and Boltzmann transport (11 atoms, 12 bands, 104 irreducible k-points): 5 s on 4 vCPUs (Intel Xeon).", "BoltzTraP2, band interpolation and search for valleys (11 atoms, 12 bands, 104 irreducible k-points): 2 s on 4 vCPUs (Intel Xeon).", "Together these used 11 vCPU-minutes."]}}